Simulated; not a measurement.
{"series": "Ti(C2H5)Br3*, on the clean faces of conductors", "what_changes": "the face", "about": "These values are gathered from the members' own records, and the series may have further members that aren't given here. A pair of members is compared in the methods that have both. The methods disagree on it if two put it in opposite orders, each by more than any stated margin, and it's otherwise too close to tell if one is within that margin. Signs are counted likewise. A percentage is null where the mean size is within the margin. Agreement between methods doesn't show that they're right.", "quantities": [{"quantity": "the energy of Ti(solid) + 3 HBr(g) + 2 CH4(g) → Ti(C2H5)Br3* + 3 H2(g), in eV", "methods_and_checks": ["Plane-wave PAW DFT. rev-vdW-DF2 made the structures and vibrations, from starts that learned potentials proposed, and r²SCAN+rVV10, optB88-vdW and RPBE are single points on those structures. optB88-vdW is close kin to rev-vdW-DF2, so their agreement shows little, and RPBE has no dispersion, so it binds large fragments too weakly. A star marks what is adsorbed. Each fragment is alone in its cell on a clean face, where a film that grows is crowded and rough. Energies are electronic, with no zero-point energy unless they say so. Against 9 binding energies of H, O and small molecules on Ru, Rh and Ir, derived from measurements, the mean absolute error was 0.33 eV (29% of the mean size) in rev-vdW-DF2, 0.49 (43%) in r²SCAN+rVV10, 0.33 (29%) in optB88-vdW and 0.29 (25%) in RPBE. In rev-vdW-DF2, all of them were too strong. RPBE's error is mostly that of NH₃ and two alkanes, which it binds too weakly or not at all. In rev-vdW-DF2, 7 differences between them of over 0.2 eV (0.61 on average) were 25% off, and 100% had the right sign. So rev-vdW-DF2 missed our pass mark (0.2 eV and 25%, with differences under 50% off and 85% right in sign). Trends between faces are barely tested. No measured case had a halogen, a precursor or a large ligand, or was on Mo or a compound. In all 26 whole reactions that were checked against tabulated enthalpies (of metal halides, carbonyls and RuO₄), all four methods put the way from the gaseous precursor to the film too far uphill, by a mean 1.6 to 1.9 eV a molecule (47% to 57% of the mean size). Their spread doesn't show this error, and how it's shared among the steps is unknown."], "members": [{"member": "Al₃Ti(110)", "rev-vdW-DF2": -4.52, "r²SCAN+rVV10": -4.74, "optB88-vdW": -4.77, "RPBE": -2.74}, {"member": "γ-TiAl(110)", "rev-vdW-DF2": -4.61, "r²SCAN+rVV10": -4.88, "optB88-vdW": -4.88, "RPBE": -2.92}], "agreement": {"margin": 0.05, "all methods but RPBE": {"on_each_member's_sign": {"agree": 2, "disagree": 0}, "on_each_pair's_order": {"agree": 1, "disagree": 0}}, "all methods": {"on_each_member's_sign": {"agree": 2, "disagree": 0}, "on_each_pair's_order": {"agree": 1, "disagree": 0}}, "r²SCAN+rVV10 against rev-vdW-DF2": {"on_each_member's_sign": {"agree": 2, "disagree": 0}, "on_each_pair's_order": {"agree": 1, "disagree": 0}, "mean_difference": -0.245, "mean_absolute_difference_as_percent_of_the_mean_size": 5.4, "mean_absolute_difference_in_changes_between_members_as_percent_of_their_mean_size": 55.6}, "optB88-vdW against rev-vdW-DF2": {"on_each_member's_sign": {"agree": 2, "disagree": 0}, "on_each_pair's_order": {"agree": 1, "disagree": 0}, "mean_difference": -0.26, "mean_absolute_difference_as_percent_of_the_mean_size": 5.7, "mean_absolute_difference_in_changes_between_members_as_percent_of_their_mean_size": 22.2}, "RPBE against rev-vdW-DF2": {"on_each_member's_sign": {"agree": 2, "disagree": 0}, "on_each_pair's_order": {"agree": 1, "disagree": 0}, "mean_difference": 1.73, "mean_absolute_difference_as_percent_of_the_mean_size": 38.0, "mean_absolute_difference_in_changes_between_members_as_percent_of_their_mean_size": 100.0}}}]}